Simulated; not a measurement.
{"formula": "Na2HgSnI6", "space_group": "R3", "property": "orbital make-up of the electronic states", "method": {"name": "r²SCAN+rVV10, with Löwdin's projections of the states", "program": "our DFT code", "known_error": "In our tests on 61 crystals, our DFT code and VASP agreed within 0.05 eV on a centre and 1 point on a share nine times in ten, but another choice of orbitals often changes a share by 10 to 60% of itself, and typically moves a centre by 0.1 eV, or by 0.3 for an early metal's d and 0.7 for a metal's p."}, "notes": ["Our DFT code projects the states on free atoms' orbitals, made orthogonal by Löwdin's method, and our own script averages over energy, so counts and shares are approximate.", "A shell's centre is the mean energy of the middle 80% of its filled states, over all its element's atoms, and its marks are the means around their 10% and 90% points. Its count includes its share of the bonds, so a formally empty shell has one too.", "Energies are from the valence-band top, and states are counted down to −17 eV. A shell may have gaps between its marks, so its centre is a mean and needn't be a level. Weight in a distant band can pull a mark far out, and the centre too.", "The shares of the highest filled and the lowest empty state are means over any states that are degenerate with them. Those within 0.3 eV can differ, since a flatter band nearby can outweigh that state.", "These states are calculated without spin–orbit coupling, which would split Hg 5d, I 5p and Sn 5p.", "The remaining notes are on the crystal's structure and ground state.", "The gap of a halide in r²SCAN+rVV10 is typically 25 to 35% too narrow, by our tests."], "caution": "Some of these results are doubtful; see the notes after them.", "values": {"filled_shells": {"Hg 5d": {"electrons_per_atom": 10.0, "centre_eV": -6.8, "lower_mark_eV": -7.0, "upper_mark_eV": -6.2}, "Sn 5s": {"electrons_per_atom": 1.9, "centre_eV": -5.04, "lower_mark_eV": -7.7, "upper_mark_eV": -0.1}, "Sn 5p": {"electrons_per_atom": 1.7, "centre_eV": null, "lower_mark_eV": null, "upper_mark_eV": -1.2}, "I 5p": {"electrons_per_atom": 5.5, "centre_eV": -1.77, "lower_mark_eV": -3.4, "upper_mark_eV": -0.7}}, "shares_within_0.3_eV_of_the_valence_band_top_percent": {"I 5p": 72, "Sn 5s": 21, "Sn 5p": 5, "the rest": 2}, "shares_within_0.3_eV_of_the_conduction_band_bottom_percent": {"I 5p": 45, "Sn 5p": 2, "Hg 5d": 1, "the rest": 52}, "shares_of_the_highest_filled_state_percent": {"I 5p": 74, "Sn 5s": 21, "Sn 5p": 4, "the rest": 1}, "shares_of_the_lowest_empty_state_percent": {"I 5p": 44, "Sn 5p": 2, "Hg 5d": 1, "the rest": 54}}, "structure": {"cell": {"a": 7.83, "c": 21.977}, "sites": [["Na", "3a", 0, 0, 0], ["Na", "3a", 0, 0, 0.4824], ["Hg", "3a", 0, 0, 0.2411], ["Sn", "3a", 0, 0, 0.8022], ["I", "9b", 0.0029, 0.6573, 0.0693], ["I", "9b", 0.0103, 0.3219, 0.5768]], "relaxed_in": "r²SCAN+rVV10", "starting_structure": "a calculated one from the Alexandria database"}, "ground_state": {"method": "r²SCAN+rVV10", "program": "our DFT code", "energy_above_hull_meV_per_atom": 41, "magnetic_order": "none"}, "notes_on_the_results": {"notes": ["Part of Sn 5p lies far down, among the s bands, which pull its lower mark down to −10.7 eV, and can pull its centre too, which comes out at −3.21 eV, so neither is given as a value.", "The rest of the states lies in shells that aren't named, such as most elements' outer s, or in no orbital, as between the atoms. At the conduction-band bottom it is so large that the named shells are a poor description. Most metals' empty p shells aren't projected on, so their neighbours' counts and shares take in part of that weight."]}, "run_times": {"this_property": ["Our DFT code, r²SCAN+rVV10 single point with density of states (10 atoms, 4×4×4 k-mesh, 9×9×9 k-mesh for the density of states): 73 s on 16 vCPUs (Intel Xeon)."]}}